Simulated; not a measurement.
{"series": "NH at the O vacancy of amorphous SiO₂ in a stack of amorphous SiO₂ on amorphous InGaZnO₄ (model 2), by its depth at interface 1, amorphous InGaZnO₄ under amorphous SiO₂", "what_changes": "its depth, and with it the local bonds and strain, which differ from site to site", "about": "These values are gathered from the members' own records, and the series may have further members that aren't given here. A pair of members is compared in the methods that have both. The methods disagree on it if two put it in opposite orders, each by more than any stated margin, and it's otherwise too close to tell if one is within that margin. Signs are counted likewise. A percentage is null where the mean size is within the margin. Agreement between methods doesn't show that they're right.", "quantities": [{"quantity": "the binding energy against the free atoms or radicals, in eV, with the Fermi level at mid-gap in amorphous InGaZnO₄"}, {"quantity": "the energy that passivation takes up, in eV, with atoms exchanged with their elements and the Fermi level at mid-gap in amorphous InGaZnO₄"}, {"quantity": "the level +6/+5 with the passivant, in eV over the valence edge of amorphous InGaZnO₄", "methods_and_checks": ["Plane-wave PAW DFT, with waves that fade out about a cutoff of 510 eV and end at 561, the one k-point (¼, ¼, ¼) and 0.01 eV of Gaussian smearing. The meta-GGA r²SCAN and the screened hybrid HSE06 each relaxed all the atoms, at a fixed lattice. The learned potential PET-MAD proposed the forms. Each defect is in its lowest held charge, and a group such as OH is whole unless a note says otherwise. A layer's band edges are calculated apart, in the same functional on a k-mesh, and lined up by the potential at its inner atoms. They are the bulk material's, and lack a thin layer's confinement, though a monolayer's are those of the lone sheet. A crystal's have r²SCAN's shift from spin–orbit coupling, which nothing else has, and a glass's lie in the tails of its bands. Against 10 measured activation energies of H₂'s reaction with dangling bonds and of the H's loss, with zero-point terms, HSE06 was 0.35 eV off on average (16% of their size). That missed our marks, but beat predicting no change between like cases. The others' mean misses were: HISS 0.36 eV (17%), r²SCAN 0.39 eV (18%). At the Si and Ge of a channel, its barriers counted from H₂ in the gas were on average 0.33 eV too low (21%), and its energies to free an H atom 0.48 eV too high (18%). Some of the measured barriers count from H₂ dissolved in the oxide, which could move that first error by 0.1 eV (6%) either way. Those are all in Si, SiGe, SiC or SiO₂, and no other material's, passivant's or step's energy was checked. r²SCAN's anharmonic X–H stretches were on average 2.6% from 12 measured ones, some of them on free surfaces. That failed our check, as it did no better between like cases than predicting no change. Against 10 measured levels of dangling bonds at Si and SiC under SiO₂, HSE06 was 0.58 eV off on average (28% of the gap). That failed our check, as it did no better between like cases than predicting no change. On Si its +1/0 levels were on average 0.31 eV too low (28%), and its 0/−1 levels 0.13 eV too high (12%). On SiC those of a C adatom over a second-layer C, which may not be the measured centre, were 2.01 eV too high (62%). Against 46 measured levels of main-group defects in bulk crystals, placed in the middle of such stacks' channels, HSE06 gave a value for 43, and was 0.13 eV off on average (7% of the gap). That missed our marks, but beat predicting no change between like cases. Against 24 measured levels of transition metals placed likewise, HSE06 was 0.18 eV off on average (13% of the gap). That passed our check. Against 9 measured levels in insulators, which are less surely assigned, HSE06 gave a value for 7, and was 0.54 eV off on average (8% of the insulator's calculated gap), mostly too low. That missed our marks, but beat predicting no change between like cases. Against 36 measured valence offsets at insulators, HSE06 was 0.73 eV off on average (36% of their size), mostly too low. That missed our marks, but beat predicting no change between like cases. HSE06's isotropic hyperfine couplings were a median of 22% from 9 measured ones. That missed our marks, but beat predicting no change between like cases. For amorphous SiO₂ on amorphous InGaZnO₄ (model 2), the HSE06 barrier for holes from amorphous InGaZnO₄ into amorphous SiO₂, as a mean over its interfaces, is 0.48 eV (30%) under one laboratory's measurement."], "members": [{"member": "at a depth of -0.5 Å (O186, which was bonded to one In, one Si and one Zn)", "note": "In HSE06's charge +6 the group has come apart, as H247 has left it. In HSE06's charge +6 the passivant has left the vacancy's neighbours, and bonds only to O75 and O233. The vacancy has itself moved or spread, so that charge's energies and levels include a rearrangement, which the bare defect's may lack. In HSE06's charge +5 the group has come apart, as H247 has left it. In HSE06's charge +5 the passivant has left the vacancy's neighbours, and bonds only to O75 and O233. The vacancy has itself moved or spread, so that charge's energies and levels include a rearrangement, which the bare defect's may lack. In HSE06's charge +4 the group has come apart, as H247 has left it. In HSE06's charge +3 the group has come apart, as H247 has left it. In HSE06's charge +2 the group has come apart, as H247 has left it. Bare: In HSE06 these atoms have left their sites in the clean stack, by up to 2.2 Å: in charge +2, Si157; in charge +1 and 0, Zn44 and Si157. The energies and levels of such a charge include that rearrangement. Bare: In HSE06's charge +2, +1 and 0 the stack has rebonded well beyond the defect, and an atom over 5 Å away has moved by over 1 Å. Its energy and levels include that rearrangement. With the passivant: In HSE06 the search found a lower electronic state for charge +4, whose energy is given without a relaxation of its own. With the passivant: In HSE06 these atoms have left their sites in the clean stack, by up to 4.2 Å: in charge +6, In36, O75 and Si157; in charge +5, O75 and Si157; in charge +4, N246, In36, O120 and Si157; in charge +3 and +2, In36 and O120. The energies and levels of such a charge include that rearrangement. With the passivant: In charge 0 the atoms ended in different forms in HSE06 and r²SCAN, so part of their difference is one of structure. With the passivant: In HSE06's charge +6, +5, +4, +3 and +2 the stack has rebonded well beyond the defect, and an atom over 5 Å away has moved by over 1 Å. Its energy and levels include that rearrangement. With the passivant: In HSE06 the far atoms' potential fits the model of charge +6, +5 and +4 poorly, so its correction is less sure.", "HSE06": 0.62, "HISS": 1.11, "TASK": -0.33}, {"member": "at a depth of 1.7 Å (O204, which was bonded to two Si)", "note": "In HSE06's charge +6 the group has come apart, as H247 has left it. In HSE06's charge +5 the group has come apart, as H247 has left it. In HSE06's charge +4 the group has come apart, as H247 has left it. In HSE06's charge +3 the group has come apart, as H247 has left it. Bare: In r²SCAN charge +1 lies 0.48 eV lower, by its relaxation alone, once the defect has moved to a site nearby, which isn't counted here. Bare: In HSE06 charge +2 lies 0.31 eV lower, by its relaxation alone, once the defect has moved to a site nearby, which isn't counted here. Bare: In HSE06 these atoms have left their sites in the clean stack, by up to 1.8 Å: in charge +2 and +1, O234. The energies and levels of such a charge include that rearrangement. Bare: In charge +2 the atoms ended in different forms in HSE06 and r²SCAN, so part of their difference is one of structure. Bare: In HSE06's charge +1 the stack has rebonded well beyond the defect, and an atom over 5 Å away has moved by over 1 Å. Its energy and levels include that rearrangement. With the passivant: In HSE06 these atoms have left their sites in the clean stack, by up to 3.0 Å: in charge +6 and +5, Zn56, Si157, O177 and O233; in charge +4, Zn56 and O177; in charge +2, Si157. The energies and levels of such a charge include that rearrangement. With the passivant: In charge +6, +4, +3 and +1 the atoms ended in different forms in HSE06 and r²SCAN, so part of their difference is one of structure. With the passivant: In HSE06's charge +6, +5 and +4 the stack has rebonded well beyond the defect, and an atom over 5 Å away has moved by over 1 Å. Its energy and levels include that rearrangement. With the passivant: In HSE06 the far atoms' potential fits the model of charge +6, +5 and +4 poorly, so its correction is less sure. ", "HSE06": -0.09, "r²SCAN": -0.85}]}, {"quantity": "the level +5/+4 with the passivant, in eV over the valence edge of amorphous InGaZnO₄", "methods_and_checks": ["Plane-wave PAW DFT, with waves that fade out about a cutoff of 510 eV and end at 561, the one k-point (¼, ¼, ¼) and 0.01 eV of Gaussian smearing. The meta-GGA r²SCAN and the screened hybrid HSE06 each relaxed all the atoms, at a fixed lattice. The learned potential PET-MAD proposed the forms. Each defect is in its lowest held charge, and a group such as OH is whole unless a note says otherwise. A layer's band edges are calculated apart, in the same functional on a k-mesh, and lined up by the potential at its inner atoms. They are the bulk material's, and lack a thin layer's confinement, though a monolayer's are those of the lone sheet. A crystal's have r²SCAN's shift from spin–orbit coupling, which nothing else has, and a glass's lie in the tails of its bands. Against 10 measured activation energies of H₂'s reaction with dangling bonds and of the H's loss, with zero-point terms, HSE06 was 0.35 eV off on average (16% of their size). That missed our marks, but beat predicting no change between like cases. The others' mean misses were: HISS 0.36 eV (17%), r²SCAN 0.39 eV (18%). At the Si and Ge of a channel, its barriers counted from H₂ in the gas were on average 0.33 eV too low (21%), and its energies to free an H atom 0.48 eV too high (18%). Some of the measured barriers count from H₂ dissolved in the oxide, which could move that first error by 0.1 eV (6%) either way. Those are all in Si, SiGe, SiC or SiO₂, and no other material's, passivant's or step's energy was checked. r²SCAN's anharmonic X–H stretches were on average 2.6% from 12 measured ones, some of them on free surfaces. That failed our check, as it did no better between like cases than predicting no change. Against 10 measured levels of dangling bonds at Si and SiC under SiO₂, HSE06 was 0.58 eV off on average (28% of the gap). That failed our check, as it did no better between like cases than predicting no change. On Si its +1/0 levels were on average 0.31 eV too low (28%), and its 0/−1 levels 0.13 eV too high (12%). On SiC those of a C adatom over a second-layer C, which may not be the measured centre, were 2.01 eV too high (62%). Against 46 measured levels of main-group defects in bulk crystals, placed in the middle of such stacks' channels, HSE06 gave a value for 43, and was 0.13 eV off on average (7% of the gap). That missed our marks, but beat predicting no change between like cases. Against 24 measured levels of transition metals placed likewise, HSE06 was 0.18 eV off on average (13% of the gap). That passed our check. Against 9 measured levels in insulators, which are less surely assigned, HSE06 gave a value for 7, and was 0.54 eV off on average (8% of the insulator's calculated gap), mostly too low. That missed our marks, but beat predicting no change between like cases. Against 36 measured valence offsets at insulators, HSE06 was 0.73 eV off on average (36% of their size), mostly too low. That missed our marks, but beat predicting no change between like cases. HSE06's isotropic hyperfine couplings were a median of 22% from 9 measured ones. That missed our marks, but beat predicting no change between like cases. For amorphous SiO₂ on amorphous InGaZnO₄ (model 2), the HSE06 barrier for holes from amorphous InGaZnO₄ into amorphous SiO₂, as a mean over its interfaces, is 0.48 eV (30%) under one laboratory's measurement."], "members": [{"member": "at a depth of -0.5 Å (O186, which was bonded to one In, one Si and one Zn)", "note": "In HSE06 these two charges are never the lowest together. In HSE06's charge +6 the group has come apart, as H247 has left it. In HSE06's charge +6 the passivant has left the vacancy's neighbours, and bonds only to O75 and O233. The vacancy has itself moved or spread, so that charge's energies and levels include a rearrangement, which the bare defect's may lack. In HSE06's charge +5 the group has come apart, as H247 has left it. In HSE06's charge +5 the passivant has left the vacancy's neighbours, and bonds only to O75 and O233. The vacancy has itself moved or spread, so that charge's energies and levels include a rearrangement, which the bare defect's may lack. In HSE06's charge +4 the group has come apart, as H247 has left it. In HSE06's charge +3 the group has come apart, as H247 has left it. In HSE06's charge +2 the group has come apart, as H247 has left it. Bare: In HSE06 these atoms have left their sites in the clean stack, by up to 2.2 Å: in charge +2, Si157; in charge +1 and 0, Zn44 and Si157. The energies and levels of such a charge include that rearrangement. Bare: In HSE06's charge +2, +1 and 0 the stack has rebonded well beyond the defect, and an atom over 5 Å away has moved by over 1 Å. Its energy and levels include that rearrangement. With the passivant: In HSE06 the search found a lower electronic state for charge +4, whose energy is given without a relaxation of its own. With the passivant: In HSE06 these atoms have left their sites in the clean stack, by up to 4.2 Å: in charge +6, In36, O75 and Si157; in charge +5, O75 and Si157; in charge +4, N246, In36, O120 and Si157; in charge +3 and +2, In36 and O120. The energies and levels of such a charge include that rearrangement. With the passivant: In charge 0 the atoms ended in different forms in HSE06 and r²SCAN, so part of their difference is one of structure. With the passivant: In HSE06's charge +6, +5, +4, +3 and +2 the stack has rebonded well beyond the defect, and an atom over 5 Å away has moved by over 1 Å. Its energy and levels include that rearrangement. With the passivant: In HSE06 the far atoms' potential fits the model of charge +6, +5 and +4 poorly, so its correction is less sure.", "HSE06": 2.82, "HISS": 3.41, "TASK": 1.42}, {"member": "at a depth of 1.7 Å (O204, which was bonded to two Si)", "note": "In HSE06's charge +6 the group has come apart, as H247 has left it. In HSE06's charge +5 the group has come apart, as H247 has left it. In HSE06's charge +4 the group has come apart, as H247 has left it. In HSE06's charge +3 the group has come apart, as H247 has left it. Bare: In r²SCAN charge +1 lies 0.48 eV lower, by its relaxation alone, once the defect has moved to a site nearby, which isn't counted here. Bare: In HSE06 charge +2 lies 0.31 eV lower, by its relaxation alone, once the defect has moved to a site nearby, which isn't counted here. Bare: In HSE06 these atoms have left their sites in the clean stack, by up to 1.8 Å: in charge +2 and +1, O234. The energies and levels of such a charge include that rearrangement. Bare: In charge +2 the atoms ended in different forms in HSE06 and r²SCAN, so part of their difference is one of structure. Bare: In HSE06's charge +1 the stack has rebonded well beyond the defect, and an atom over 5 Å away has moved by over 1 Å. Its energy and levels include that rearrangement. With the passivant: In HSE06 these atoms have left their sites in the clean stack, by up to 3.0 Å: in charge +6 and +5, Zn56, Si157, O177 and O233; in charge +4, Zn56 and O177; in charge +2, Si157. The energies and levels of such a charge include that rearrangement. With the passivant: In charge +6, +4, +3 and +1 the atoms ended in different forms in HSE06 and r²SCAN, so part of their difference is one of structure. With the passivant: In HSE06's charge +6, +5 and +4 the stack has rebonded well beyond the defect, and an atom over 5 Å away has moved by over 1 Å. Its energy and levels include that rearrangement. With the passivant: In HSE06 the far atoms' potential fits the model of charge +6, +5 and +4 poorly, so its correction is less sure. ", "HSE06": 0.16, "HISS": 0.56, "TASK": -1.07, "r²SCAN": -0.55}], "agreement": {"margin": 0.05, "HISS against HSE06": {"on_each_member's_sign": {"agree": 2, "disagree": 0}, "on_each_pair's_order": {"agree": 1, "disagree": 0}, "mean_difference": 0.495, "mean_absolute_difference_as_percent_of_the_mean_size": 33.2, "mean_absolute_difference_in_changes_between_members_as_percent_of_their_mean_size": 7.1}, "TASK against HSE06": {"on_each_member's_sign": {"agree": 1, "disagree": 1}, "on_each_pair's_order": {"agree": 1, "disagree": 0}, "mean_difference": -1.31, "mean_absolute_difference_as_percent_of_the_mean_size": 88.3, "mean_absolute_difference_in_changes_between_members_as_percent_of_their_mean_size": 6.4}}}, {"quantity": "the level +4/+3 with the passivant, in eV over the valence edge of amorphous InGaZnO₄", "methods_and_checks": ["Plane-wave PAW DFT, with waves that fade out about a cutoff of 510 eV and end at 561, the one k-point (¼, ¼, ¼) and 0.01 eV of Gaussian smearing. The meta-GGA r²SCAN and the screened hybrid HSE06 each relaxed all the atoms, at a fixed lattice. The learned potential PET-MAD proposed the forms. Each defect is in its lowest held charge, and a group such as OH is whole unless a note says otherwise. A layer's band edges are calculated apart, in the same functional on a k-mesh, and lined up by the potential at its inner atoms. They are the bulk material's, and lack a thin layer's confinement, though a monolayer's are those of the lone sheet. A crystal's have r²SCAN's shift from spin–orbit coupling, which nothing else has, and a glass's lie in the tails of its bands. Against 10 measured activation energies of H₂'s reaction with dangling bonds and of the H's loss, with zero-point terms, HSE06 was 0.35 eV off on average (16% of their size). That missed our marks, but beat predicting no change between like cases. The others' mean misses were: HISS 0.36 eV (17%), r²SCAN 0.39 eV (18%). At the Si and Ge of a channel, its barriers counted from H₂ in the gas were on average 0.33 eV too low (21%), and its energies to free an H atom 0.48 eV too high (18%). Some of the measured barriers count from H₂ dissolved in the oxide, which could move that first error by 0.1 eV (6%) either way. Those are all in Si, SiGe, SiC or SiO₂, and no other material's, passivant's or step's energy was checked. r²SCAN's anharmonic X–H stretches were on average 2.6% from 12 measured ones, some of them on free surfaces. That failed our check, as it did no better between like cases than predicting no change. Against 10 measured levels of dangling bonds at Si and SiC under SiO₂, HSE06 was 0.58 eV off on average (28% of the gap). That failed our check, as it did no better between like cases than predicting no change. On Si its +1/0 levels were on average 0.31 eV too low (28%), and its 0/−1 levels 0.13 eV too high (12%). On SiC those of a C adatom over a second-layer C, which may not be the measured centre, were 2.01 eV too high (62%). Against 46 measured levels of main-group defects in bulk crystals, placed in the middle of such stacks' channels, HSE06 gave a value for 43, and was 0.13 eV off on average (7% of the gap). That missed our marks, but beat predicting no change between like cases. Against 24 measured levels of transition metals placed likewise, HSE06 was 0.18 eV off on average (13% of the gap). That passed our check. Against 9 measured levels in insulators, which are less surely assigned, HSE06 gave a value for 7, and was 0.54 eV off on average (8% of the insulator's calculated gap), mostly too low. That missed our marks, but beat predicting no change between like cases. Against 36 measured valence offsets at insulators, HSE06 was 0.73 eV off on average (36% of their size), mostly too low. That missed our marks, but beat predicting no change between like cases. HSE06's isotropic hyperfine couplings were a median of 22% from 9 measured ones. That missed our marks, but beat predicting no change between like cases. For amorphous SiO₂ on amorphous InGaZnO₄ (model 2), the HSE06 barrier for holes from amorphous InGaZnO₄ into amorphous SiO₂, as a mean over its interfaces, is 0.48 eV (30%) under one laboratory's measurement."], "members": [{"member": "at a depth of -0.5 Å (O186, which was bonded to one In, one Si and one Zn)", "note": "In HSE06 these two charges are never the lowest together. In HSE06's charge +6 the group has come apart, as H247 has left it. In HSE06's charge +6 the passivant has left the vacancy's neighbours, and bonds only to O75 and O233. The vacancy has itself moved or spread, so that charge's energies and levels include a rearrangement, which the bare defect's may lack. In HSE06's charge +5 the group has come apart, as H247 has left it. In HSE06's charge +5 the passivant has left the vacancy's neighbours, and bonds only to O75 and O233. The vacancy has itself moved or spread, so that charge's energies and levels include a rearrangement, which the bare defect's may lack. In HSE06's charge +4 the group has come apart, as H247 has left it. In HSE06's charge +3 the group has come apart, as H247 has left it. In HSE06's charge +2 the group has come apart, as H247 has left it. Bare: In HSE06 these atoms have left their sites in the clean stack, by up to 2.2 Å: in charge +2, Si157; in charge +1 and 0, Zn44 and Si157. The energies and levels of such a charge include that rearrangement. Bare: In HSE06's charge +2, +1 and 0 the stack has rebonded well beyond the defect, and an atom over 5 Å away has moved by over 1 Å. Its energy and levels include that rearrangement. With the passivant: In HSE06 the search found a lower electronic state for charge +4, whose energy is given without a relaxation of its own. With the passivant: In HSE06 these atoms have left their sites in the clean stack, by up to 4.2 Å: in charge +6, In36, O75 and Si157; in charge +5, O75 and Si157; in charge +4, N246, In36, O120 and Si157; in charge +3 and +2, In36 and O120. The energies and levels of such a charge include that rearrangement. With the passivant: In charge 0 the atoms ended in different forms in HSE06 and r²SCAN, so part of their difference is one of structure. With the passivant: In HSE06's charge +6, +5, +4, +3 and +2 the stack has rebonded well beyond the defect, and an atom over 5 Å away has moved by over 1 Å. Its energy and levels include that rearrangement. With the passivant: In HSE06 the far atoms' potential fits the model of charge +6, +5 and +4 poorly, so its correction is less sure.", "HSE06": -0.97, "HISS": -0.59, "TASK": -1.92}, {"member": "at a depth of 1.7 Å (O204, which was bonded to two Si)", "note": "In HSE06's charge +6 the group has come apart, as H247 has left it. In HSE06's charge +5 the group has come apart, as H247 has left it. In HSE06's charge +4 the group has come apart, as H247 has left it. In HSE06's charge +3 the group has come apart, as H247 has left it. Bare: In r²SCAN charge +1 lies 0.48 eV lower, by its relaxation alone, once the defect has moved to a site nearby, which isn't counted here. Bare: In HSE06 charge +2 lies 0.31 eV lower, by its relaxation alone, once the defect has moved to a site nearby, which isn't counted here. Bare: In HSE06 these atoms have left their sites in the clean stack, by up to 1.8 Å: in charge +2 and +1, O234. The energies and levels of such a charge include that rearrangement. Bare: In charge +2 the atoms ended in different forms in HSE06 and r²SCAN, so part of their difference is one of structure. Bare: In HSE06's charge +1 the stack has rebonded well beyond the defect, and an atom over 5 Å away has moved by over 1 Å. Its energy and levels include that rearrangement. With the passivant: In HSE06 these atoms have left their sites in the clean stack, by up to 3.0 Å: in charge +6 and +5, Zn56, Si157, O177 and O233; in charge +4, Zn56 and O177; in charge +2, Si157. The energies and levels of such a charge include that rearrangement. With the passivant: In charge +6, +4, +3 and +1 the atoms ended in different forms in HSE06 and r²SCAN, so part of their difference is one of structure. With the passivant: In HSE06's charge +6, +5 and +4 the stack has rebonded well beyond the defect, and an atom over 5 Å away has moved by over 1 Å. Its energy and levels include that rearrangement. With the passivant: In HSE06 the far atoms' potential fits the model of charge +6, +5 and +4 poorly, so its correction is less sure. ", "HSE06": 0.38, "HISS": 0.7, "TASK": -0.55, "r²SCAN": -0.77}], "agreement": {"margin": 0.05, "HISS against HSE06": {"on_each_member's_sign": {"agree": 2, "disagree": 0}, "on_each_pair's_order": {"agree": 1, "disagree": 0}, "mean_difference": 0.35, "mean_absolute_difference_as_percent_of_the_mean_size": 51.9, "mean_absolute_difference_in_changes_between_members_as_percent_of_their_mean_size": 4.4}, "TASK against HSE06": {"on_each_member's_sign": {"agree": 1, "disagree": 1}, "on_each_pair's_order": {"agree": 1, "disagree": 0}, "mean_difference": -0.94, "mean_absolute_difference_as_percent_of_the_mean_size": 139.3, "mean_absolute_difference_in_changes_between_members_as_percent_of_their_mean_size": 1.5}}}, {"quantity": "the level +3/+2 with the passivant, in eV over the valence edge of amorphous InGaZnO₄", "methods_and_checks": ["Plane-wave PAW DFT, with waves that fade out about a cutoff of 510 eV and end at 561, the one k-point (¼, ¼, ¼) and 0.01 eV of Gaussian smearing. The meta-GGA r²SCAN and the screened hybrid HSE06 each relaxed all the atoms, at a fixed lattice. The learned potential PET-MAD proposed the forms. Each defect is in its lowest held charge, and a group such as OH is whole unless a note says otherwise. A layer's band edges are calculated apart, in the same functional on a k-mesh, and lined up by the potential at its inner atoms. They are the bulk material's, and lack a thin layer's confinement, though a monolayer's are those of the lone sheet. A crystal's have r²SCAN's shift from spin–orbit coupling, which nothing else has, and a glass's lie in the tails of its bands. Against 10 measured activation energies of H₂'s reaction with dangling bonds and of the H's loss, with zero-point terms, HSE06 was 0.35 eV off on average (16% of their size). That missed our marks, but beat predicting no change between like cases. The others' mean misses were: HISS 0.36 eV (17%), r²SCAN 0.39 eV (18%). At the Si and Ge of a channel, its barriers counted from H₂ in the gas were on average 0.33 eV too low (21%), and its energies to free an H atom 0.48 eV too high (18%). Some of the measured barriers count from H₂ dissolved in the oxide, which could move that first error by 0.1 eV (6%) either way. Those are all in Si, SiGe, SiC or SiO₂, and no other material's, passivant's or step's energy was checked. r²SCAN's anharmonic X–H stretches were on average 2.6% from 12 measured ones, some of them on free surfaces. That failed our check, as it did no better between like cases than predicting no change. Against 10 measured levels of dangling bonds at Si and SiC under SiO₂, HSE06 was 0.58 eV off on average (28% of the gap). That failed our check, as it did no better between like cases than predicting no change. On Si its +1/0 levels were on average 0.31 eV too low (28%), and its 0/−1 levels 0.13 eV too high (12%). On SiC those of a C adatom over a second-layer C, which may not be the measured centre, were 2.01 eV too high (62%). Against 46 measured levels of main-group defects in bulk crystals, placed in the middle of such stacks' channels, HSE06 gave a value for 43, and was 0.13 eV off on average (7% of the gap). That missed our marks, but beat predicting no change between like cases. Against 24 measured levels of transition metals placed likewise, HSE06 was 0.18 eV off on average (13% of the gap). That passed our check. Against 9 measured levels in insulators, which are less surely assigned, HSE06 gave a value for 7, and was 0.54 eV off on average (8% of the insulator's calculated gap), mostly too low. That missed our marks, but beat predicting no change between like cases. Against 36 measured valence offsets at insulators, HSE06 was 0.73 eV off on average (36% of their size), mostly too low. That missed our marks, but beat predicting no change between like cases. HSE06's isotropic hyperfine couplings were a median of 22% from 9 measured ones. That missed our marks, but beat predicting no change between like cases. For amorphous SiO₂ on amorphous InGaZnO₄ (model 2), the HSE06 barrier for holes from amorphous InGaZnO₄ into amorphous SiO₂, as a mean over its interfaces, is 0.48 eV (30%) under one laboratory's measurement."], "members": [{"member": "at a depth of -0.5 Å (O186, which was bonded to one In, one Si and one Zn)", "note": "In HSE06 these two charges are never the lowest together. In HSE06's charge +6 the group has come apart, as H247 has left it. In HSE06's charge +6 the passivant has left the vacancy's neighbours, and bonds only to O75 and O233. The vacancy has itself moved or spread, so that charge's energies and levels include a rearrangement, which the bare defect's may lack. In HSE06's charge +5 the group has come apart, as H247 has left it. In HSE06's charge +5 the passivant has left the vacancy's neighbours, and bonds only to O75 and O233. The vacancy has itself moved or spread, so that charge's energies and levels include a rearrangement, which the bare defect's may lack. In HSE06's charge +4 the group has come apart, as H247 has left it. In HSE06's charge +3 the group has come apart, as H247 has left it. In HSE06's charge +2 the group has come apart, as H247 has left it. Bare: In HSE06 these atoms have left their sites in the clean stack, by up to 2.2 Å: in charge +2, Si157; in charge +1 and 0, Zn44 and Si157. The energies and levels of such a charge include that rearrangement. Bare: In HSE06's charge +2, +1 and 0 the stack has rebonded well beyond the defect, and an atom over 5 Å away has moved by over 1 Å. Its energy and levels include that rearrangement. With the passivant: In HSE06 the search found a lower electronic state for charge +4, whose energy is given without a relaxation of its own. With the passivant: In HSE06 these atoms have left their sites in the clean stack, by up to 4.2 Å: in charge +6, In36, O75 and Si157; in charge +5, O75 and Si157; in charge +4, N246, In36, O120 and Si157; in charge +3 and +2, In36 and O120. The energies and levels of such a charge include that rearrangement. With the passivant: In charge 0 the atoms ended in different forms in HSE06 and r²SCAN, so part of their difference is one of structure. With the passivant: In HSE06's charge +6, +5, +4, +3 and +2 the stack has rebonded well beyond the defect, and an atom over 5 Å away has moved by over 1 Å. Its energy and levels include that rearrangement. With the passivant: In HSE06 the far atoms' potential fits the model of charge +6, +5 and +4 poorly, so its correction is less sure.", "HISS": 1.44, "TASK": 0.14, "r²SCAN": -0.05}, {"member": "at a depth of 1.7 Å (O204, which was bonded to two Si)", "note": "In HSE06's charge +6 the group has come apart, as H247 has left it. In HSE06's charge +5 the group has come apart, as H247 has left it. In HSE06's charge +4 the group has come apart, as H247 has left it. In HSE06's charge +3 the group has come apart, as H247 has left it. Bare: In r²SCAN charge +1 lies 0.48 eV lower, by its relaxation alone, once the defect has moved to a site nearby, which isn't counted here. Bare: In HSE06 charge +2 lies 0.31 eV lower, by its relaxation alone, once the defect has moved to a site nearby, which isn't counted here. Bare: In HSE06 these atoms have left their sites in the clean stack, by up to 1.8 Å: in charge +2 and +1, O234. The energies and levels of such a charge include that rearrangement. Bare: In charge +2 the atoms ended in different forms in HSE06 and r²SCAN, so part of their difference is one of structure. Bare: In HSE06's charge +1 the stack has rebonded well beyond the defect, and an atom over 5 Å away has moved by over 1 Å. Its energy and levels include that rearrangement. With the passivant: In HSE06 these atoms have left their sites in the clean stack, by up to 3.0 Å: in charge +6 and +5, Zn56, Si157, O177 and O233; in charge +4, Zn56 and O177; in charge +2, Si157. The energies and levels of such a charge include that rearrangement. With the passivant: In charge +6, +4, +3 and +1 the atoms ended in different forms in HSE06 and r²SCAN, so part of their difference is one of structure. With the passivant: In HSE06's charge +6, +5 and +4 the stack has rebonded well beyond the defect, and an atom over 5 Å away has moved by over 1 Å. Its energy and levels include that rearrangement. With the passivant: In HSE06 the far atoms' potential fits the model of charge +6, +5 and +4 poorly, so its correction is less sure. ", "HSE06": 0.59, "TASK": -0.52, "r²SCAN": -0.23}]}, {"quantity": "the level +2/+1 with the passivant, in eV over the valence edge of amorphous InGaZnO₄", "methods_and_checks": ["Plane-wave PAW DFT, with waves that fade out about a cutoff of 510 eV and end at 561, the one k-point (¼, ¼, ¼) and 0.01 eV of Gaussian smearing. The meta-GGA r²SCAN and the screened hybrid HSE06 each relaxed all the atoms, at a fixed lattice. The learned potential PET-MAD proposed the forms. Each defect is in its lowest held charge, and a group such as OH is whole unless a note says otherwise. A layer's band edges are calculated apart, in the same functional on a k-mesh, and lined up by the potential at its inner atoms. They are the bulk material's, and lack a thin layer's confinement, though a monolayer's are those of the lone sheet. A crystal's have r²SCAN's shift from spin–orbit coupling, which nothing else has, and a glass's lie in the tails of its bands. Against 10 measured activation energies of H₂'s reaction with dangling bonds and of the H's loss, with zero-point terms, HSE06 was 0.35 eV off on average (16% of their size). That missed our marks, but beat predicting no change between like cases. The others' mean misses were: HISS 0.36 eV (17%), r²SCAN 0.39 eV (18%). At the Si and Ge of a channel, its barriers counted from H₂ in the gas were on average 0.33 eV too low (21%), and its energies to free an H atom 0.48 eV too high (18%). Some of the measured barriers count from H₂ dissolved in the oxide, which could move that first error by 0.1 eV (6%) either way. Those are all in Si, SiGe, SiC or SiO₂, and no other material's, passivant's or step's energy was checked. r²SCAN's anharmonic X–H stretches were on average 2.6% from 12 measured ones, some of them on free surfaces. That failed our check, as it did no better between like cases than predicting no change. Against 10 measured levels of dangling bonds at Si and SiC under SiO₂, HSE06 was 0.58 eV off on average (28% of the gap). That failed our check, as it did no better between like cases than predicting no change. On Si its +1/0 levels were on average 0.31 eV too low (28%), and its 0/−1 levels 0.13 eV too high (12%). On SiC those of a C adatom over a second-layer C, which may not be the measured centre, were 2.01 eV too high (62%). Against 46 measured levels of main-group defects in bulk crystals, placed in the middle of such stacks' channels, HSE06 gave a value for 43, and was 0.13 eV off on average (7% of the gap). That missed our marks, but beat predicting no change between like cases. Against 24 measured levels of transition metals placed likewise, HSE06 was 0.18 eV off on average (13% of the gap). That passed our check. Against 9 measured levels in insulators, which are less surely assigned, HSE06 gave a value for 7, and was 0.54 eV off on average (8% of the insulator's calculated gap), mostly too low. That missed our marks, but beat predicting no change between like cases. Against 36 measured valence offsets at insulators, HSE06 was 0.73 eV off on average (36% of their size), mostly too low. That missed our marks, but beat predicting no change between like cases. HSE06's isotropic hyperfine couplings were a median of 22% from 9 measured ones. That missed our marks, but beat predicting no change between like cases. For amorphous SiO₂ on amorphous InGaZnO₄ (model 2), the HSE06 barrier for holes from amorphous InGaZnO₄ into amorphous SiO₂, as a mean over its interfaces, is 0.48 eV (30%) under one laboratory's measurement."], "members": [{"member": "at a depth of -0.5 Å (O186, which was bonded to one In, one Si and one Zn)", "note": "In HSE06 these two charges are never the lowest together. In HSE06's charge +6 the group has come apart, as H247 has left it. In HSE06's charge +6 the passivant has left the vacancy's neighbours, and bonds only to O75 and O233. The vacancy has itself moved or spread, so that charge's energies and levels include a rearrangement, which the bare defect's may lack. In HSE06's charge +5 the group has come apart, as H247 has left it. In HSE06's charge +5 the passivant has left the vacancy's neighbours, and bonds only to O75 and O233. The vacancy has itself moved or spread, so that charge's energies and levels include a rearrangement, which the bare defect's may lack. In HSE06's charge +4 the group has come apart, as H247 has left it. In HSE06's charge +3 the group has come apart, as H247 has left it. In HSE06's charge +2 the group has come apart, as H247 has left it. Bare: In HSE06 these atoms have left their sites in the clean stack, by up to 2.2 Å: in charge +2, Si157; in charge +1 and 0, Zn44 and Si157. The energies and levels of such a charge include that rearrangement. Bare: In HSE06's charge +2, +1 and 0 the stack has rebonded well beyond the defect, and an atom over 5 Å away has moved by over 1 Å. Its energy and levels include that rearrangement. With the passivant: In HSE06 the search found a lower electronic state for charge +4, whose energy is given without a relaxation of its own. With the passivant: In HSE06 these atoms have left their sites in the clean stack, by up to 4.2 Å: in charge +6, In36, O75 and Si157; in charge +5, O75 and Si157; in charge +4, N246, In36, O120 and Si157; in charge +3 and +2, In36 and O120. The energies and levels of such a charge include that rearrangement. With the passivant: In charge 0 the atoms ended in different forms in HSE06 and r²SCAN, so part of their difference is one of structure. With the passivant: In HSE06's charge +6, +5, +4, +3 and +2 the stack has rebonded well beyond the defect, and an atom over 5 Å away has moved by over 1 Å. Its energy and levels include that rearrangement. With the passivant: In HSE06 the far atoms' potential fits the model of charge +6, +5 and +4 poorly, so its correction is less sure.", "HSE06": 0.34, "HISS": 0.51, "r²SCAN": -0.41}, {"member": "at a depth of 1.7 Å (O204, which was bonded to two Si)", "note": "In HSE06 these two charges are never the lowest together. In HSE06's charge +6 the group has come apart, as H247 has left it. In HSE06's charge +5 the group has come apart, as H247 has left it. In HSE06's charge +4 the group has come apart, as H247 has left it. In HSE06's charge +3 the group has come apart, as H247 has left it. Bare: In r²SCAN charge +1 lies 0.48 eV lower, by its relaxation alone, once the defect has moved to a site nearby, which isn't counted here. Bare: In HSE06 charge +2 lies 0.31 eV lower, by its relaxation alone, once the defect has moved to a site nearby, which isn't counted here. Bare: In HSE06 these atoms have left their sites in the clean stack, by up to 1.8 Å: in charge +2 and +1, O234. The energies and levels of such a charge include that rearrangement. Bare: In charge +2 the atoms ended in different forms in HSE06 and r²SCAN, so part of their difference is one of structure. Bare: In HSE06's charge +1 the stack has rebonded well beyond the defect, and an atom over 5 Å away has moved by over 1 Å. Its energy and levels include that rearrangement. With the passivant: In HSE06 these atoms have left their sites in the clean stack, by up to 3.0 Å: in charge +6 and +5, Zn56, Si157, O177 and O233; in charge +4, Zn56 and O177; in charge +2, Si157. The energies and levels of such a charge include that rearrangement. With the passivant: In charge +6, +4, +3 and +1 the atoms ended in different forms in HSE06 and r²SCAN, so part of their difference is one of structure. With the passivant: In HSE06's charge +6, +5 and +4 the stack has rebonded well beyond the defect, and an atom over 5 Å away has moved by over 1 Å. Its energy and levels include that rearrangement. With the passivant: In HSE06 the far atoms' potential fits the model of charge +6, +5 and +4 poorly, so its correction is less sure. ", "HSE06": 0.9, "TASK": -0.27, "r²SCAN": 0.11}]}, {"quantity": "the level +1/0 with the passivant, in eV over the valence edge of amorphous InGaZnO₄", "methods_and_checks": ["Plane-wave PAW DFT, with waves that fade out about a cutoff of 510 eV and end at 561, the one k-point (¼, ¼, ¼) and 0.01 eV of Gaussian smearing. The meta-GGA r²SCAN and the screened hybrid HSE06 each relaxed all the atoms, at a fixed lattice. The learned potential PET-MAD proposed the forms. Each defect is in its lowest held charge, and a group such as OH is whole unless a note says otherwise. A layer's band edges are calculated apart, in the same functional on a k-mesh, and lined up by the potential at its inner atoms. They are the bulk material's, and lack a thin layer's confinement, though a monolayer's are those of the lone sheet. A crystal's have r²SCAN's shift from spin–orbit coupling, which nothing else has, and a glass's lie in the tails of its bands. Against 10 measured activation energies of H₂'s reaction with dangling bonds and of the H's loss, with zero-point terms, HSE06 was 0.35 eV off on average (16% of their size). That missed our marks, but beat predicting no change between like cases. The others' mean misses were: HISS 0.36 eV (17%), r²SCAN 0.39 eV (18%). At the Si and Ge of a channel, its barriers counted from H₂ in the gas were on average 0.33 eV too low (21%), and its energies to free an H atom 0.48 eV too high (18%). Some of the measured barriers count from H₂ dissolved in the oxide, which could move that first error by 0.1 eV (6%) either way. Those are all in Si, SiGe, SiC or SiO₂, and no other material's, passivant's or step's energy was checked. r²SCAN's anharmonic X–H stretches were on average 2.6% from 12 measured ones, some of them on free surfaces. That failed our check, as it did no better between like cases than predicting no change. Against 10 measured levels of dangling bonds at Si and SiC under SiO₂, HSE06 was 0.58 eV off on average (28% of the gap). That failed our check, as it did no better between like cases than predicting no change. On Si its +1/0 levels were on average 0.31 eV too low (28%), and its 0/−1 levels 0.13 eV too high (12%). On SiC those of a C adatom over a second-layer C, which may not be the measured centre, were 2.01 eV too high (62%). Against 46 measured levels of main-group defects in bulk crystals, placed in the middle of such stacks' channels, HSE06 gave a value for 43, and was 0.13 eV off on average (7% of the gap). That missed our marks, but beat predicting no change between like cases. Against 24 measured levels of transition metals placed likewise, HSE06 was 0.18 eV off on average (13% of the gap). That passed our check. Against 9 measured levels in insulators, which are less surely assigned, HSE06 gave a value for 7, and was 0.54 eV off on average (8% of the insulator's calculated gap), mostly too low. That missed our marks, but beat predicting no change between like cases. Against 36 measured valence offsets at insulators, HSE06 was 0.73 eV off on average (36% of their size), mostly too low. That missed our marks, but beat predicting no change between like cases. HSE06's isotropic hyperfine couplings were a median of 22% from 9 measured ones. That missed our marks, but beat predicting no change between like cases. For amorphous SiO₂ on amorphous InGaZnO₄ (model 2), the HSE06 barrier for holes from amorphous InGaZnO₄ into amorphous SiO₂, as a mean over its interfaces, is 0.48 eV (30%) under one laboratory's measurement."], "members": [{"member": "at a depth of -0.5 Å (O186, which was bonded to one In, one Si and one Zn)", "note": "In HSE06's charge +6 the group has come apart, as H247 has left it. In HSE06's charge +6 the passivant has left the vacancy's neighbours, and bonds only to O75 and O233. The vacancy has itself moved or spread, so that charge's energies and levels include a rearrangement, which the bare defect's may lack. In HSE06's charge +5 the group has come apart, as H247 has left it. In HSE06's charge +5 the passivant has left the vacancy's neighbours, and bonds only to O75 and O233. The vacancy has itself moved or spread, so that charge's energies and levels include a rearrangement, which the bare defect's may lack. In HSE06's charge +4 the group has come apart, as H247 has left it. In HSE06's charge +3 the group has come apart, as H247 has left it. In HSE06's charge +2 the group has come apart, as H247 has left it. Bare: In HSE06 these atoms have left their sites in the clean stack, by up to 2.2 Å: in charge +2, Si157; in charge +1 and 0, Zn44 and Si157. The energies and levels of such a charge include that rearrangement. Bare: In HSE06's charge +2, +1 and 0 the stack has rebonded well beyond the defect, and an atom over 5 Å away has moved by over 1 Å. Its energy and levels include that rearrangement. With the passivant: In HSE06 the search found a lower electronic state for charge +4, whose energy is given without a relaxation of its own. With the passivant: In HSE06 these atoms have left their sites in the clean stack, by up to 4.2 Å: in charge +6, In36, O75 and Si157; in charge +5, O75 and Si157; in charge +4, N246, In36, O120 and Si157; in charge +3 and +2, In36 and O120. The energies and levels of such a charge include that rearrangement. With the passivant: In charge 0 the atoms ended in different forms in HSE06 and r²SCAN, so part of their difference is one of structure. With the passivant: In HSE06's charge +6, +5, +4, +3 and +2 the stack has rebonded well beyond the defect, and an atom over 5 Å away has moved by over 1 Å. Its energy and levels include that rearrangement. With the passivant: In HSE06 the far atoms' potential fits the model of charge +6, +5 and +4 poorly, so its correction is less sure.", "HSE06": 1.15, "HISS": 1.79, "TASK": 0.09, "r²SCAN": 0.25}, {"member": "at a depth of 1.7 Å (O204, which was bonded to two Si)", "note": "In HSE06 these two charges are never the lowest together. In HSE06's charge +6 the group has come apart, as H247 has left it. In HSE06's charge +5 the group has come apart, as H247 has left it. In HSE06's charge +4 the group has come apart, as H247 has left it. In HSE06's charge +3 the group has come apart, as H247 has left it. Bare: In r²SCAN charge +1 lies 0.48 eV lower, by its relaxation alone, once the defect has moved to a site nearby, which isn't counted here. Bare: In HSE06 charge +2 lies 0.31 eV lower, by its relaxation alone, once the defect has moved to a site nearby, which isn't counted here. Bare: In HSE06 these atoms have left their sites in the clean stack, by up to 1.8 Å: in charge +2 and +1, O234. The energies and levels of such a charge include that rearrangement. Bare: In charge +2 the atoms ended in different forms in HSE06 and r²SCAN, so part of their difference is one of structure. Bare: In HSE06's charge +1 the stack has rebonded well beyond the defect, and an atom over 5 Å away has moved by over 1 Å. Its energy and levels include that rearrangement. With the passivant: In HSE06 these atoms have left their sites in the clean stack, by up to 3.0 Å: in charge +6 and +5, Zn56, Si157, O177 and O233; in charge +4, Zn56 and O177; in charge +2, Si157. The energies and levels of such a charge include that rearrangement. With the passivant: In charge +6, +4, +3 and +1 the atoms ended in different forms in HSE06 and r²SCAN, so part of their difference is one of structure. With the passivant: In HSE06's charge +6, +5 and +4 the stack has rebonded well beyond the defect, and an atom over 5 Å away has moved by over 1 Å. Its energy and levels include that rearrangement. With the passivant: In HSE06 the far atoms' potential fits the model of charge +6, +5 and +4 poorly, so its correction is less sure. ", "HSE06": 0.38, "HISS": 0.91, "TASK": -0.52}]}, {"quantity": "the level +2/0 with the passivant, in eV over the valence edge of amorphous InGaZnO₄", "methods_and_checks": ["Plane-wave PAW DFT, with waves that fade out about a cutoff of 510 eV and end at 561, the one k-point (¼, ¼, ¼) and 0.01 eV of Gaussian smearing. The meta-GGA r²SCAN and the screened hybrid HSE06 each relaxed all the atoms, at a fixed lattice. The learned potential PET-MAD proposed the forms. Each defect is in its lowest held charge, and a group such as OH is whole unless a note says otherwise. A layer's band edges are calculated apart, in the same functional on a k-mesh, and lined up by the potential at its inner atoms. They are the bulk material's, and lack a thin layer's confinement, though a monolayer's are those of the lone sheet. A crystal's have r²SCAN's shift from spin–orbit coupling, which nothing else has, and a glass's lie in the tails of its bands. Against 10 measured activation energies of H₂'s reaction with dangling bonds and of the H's loss, with zero-point terms, HSE06 was 0.35 eV off on average (16% of their size). That missed our marks, but beat predicting no change between like cases. The others' mean misses were: HISS 0.36 eV (17%), r²SCAN 0.39 eV (18%). At the Si and Ge of a channel, its barriers counted from H₂ in the gas were on average 0.33 eV too low (21%), and its energies to free an H atom 0.48 eV too high (18%). Some of the measured barriers count from H₂ dissolved in the oxide, which could move that first error by 0.1 eV (6%) either way. Those are all in Si, SiGe, SiC or SiO₂, and no other material's, passivant's or step's energy was checked. r²SCAN's anharmonic X–H stretches were on average 2.6% from 12 measured ones, some of them on free surfaces. That failed our check, as it did no better between like cases than predicting no change. Against 10 measured levels of dangling bonds at Si and SiC under SiO₂, HSE06 was 0.58 eV off on average (28% of the gap). That failed our check, as it did no better between like cases than predicting no change. On Si its +1/0 levels were on average 0.31 eV too low (28%), and its 0/−1 levels 0.13 eV too high (12%). On SiC those of a C adatom over a second-layer C, which may not be the measured centre, were 2.01 eV too high (62%). Against 46 measured levels of main-group defects in bulk crystals, placed in the middle of such stacks' channels, HSE06 gave a value for 43, and was 0.13 eV off on average (7% of the gap). That missed our marks, but beat predicting no change between like cases. Against 24 measured levels of transition metals placed likewise, HSE06 was 0.18 eV off on average (13% of the gap). That passed our check. Against 9 measured levels in insulators, which are less surely assigned, HSE06 gave a value for 7, and was 0.54 eV off on average (8% of the insulator's calculated gap), mostly too low. That missed our marks, but beat predicting no change between like cases. Against 36 measured valence offsets at insulators, HSE06 was 0.73 eV off on average (36% of their size), mostly too low. That missed our marks, but beat predicting no change between like cases. HSE06's isotropic hyperfine couplings were a median of 22% from 9 measured ones. That missed our marks, but beat predicting no change between like cases. For amorphous SiO₂ on amorphous InGaZnO₄ (model 2), the HSE06 barrier for holes from amorphous InGaZnO₄ into amorphous SiO₂, as a mean over its interfaces, is 0.48 eV (30%) under one laboratory's measurement."], "members": [{"member": "at a depth of 0.4 Å (O241, which was bonded to two In and one Si)", "note": "In HSE06's charge +2 the group has come apart, as H247 has left it. Bare: In HSE06 these atoms have left their sites in the clean stack, by up to 2.8 Å: in charge +2, +1 and 0, In28. The energies and levels of such a charge include that rearrangement. Bare: In HSE06's charge +2 the stack has rebonded well beyond the defect, and an atom over 5 Å away has moved by over 1 Å. Its energy and levels include that rearrangement. ", "HSE06": 0.74, "HISS": 1.09, "TASK": -0.29, "r²SCAN": -0.11}, {"member": "at a depth of 1.7 Å (O204, which was bonded to two Si)", "note": "In HSE06's charge +6 the group has come apart, as H247 has left it. In HSE06's charge +5 the group has come apart, as H247 has left it. In HSE06's charge +4 the group has come apart, as H247 has left it. In HSE06's charge +3 the group has come apart, as H247 has left it. Bare: In r²SCAN charge +1 lies 0.48 eV lower, by its relaxation alone, once the defect has moved to a site nearby, which isn't counted here. Bare: In HSE06 charge +2 lies 0.31 eV lower, by its relaxation alone, once the defect has moved to a site nearby, which isn't counted here. Bare: In HSE06 these atoms have left their sites in the clean stack, by up to 1.8 Å: in charge +2 and +1, O234. The energies and levels of such a charge include that rearrangement. Bare: In charge +2 the atoms ended in different forms in HSE06 and r²SCAN, so part of their difference is one of structure. Bare: In HSE06's charge +1 the stack has rebonded well beyond the defect, and an atom over 5 Å away has moved by over 1 Å. Its energy and levels include that rearrangement. With the passivant: In HSE06 these atoms have left their sites in the clean stack, by up to 3.0 Å: in charge +6 and +5, Zn56, Si157, O177 and O233; in charge +4, Zn56 and O177; in charge +2, Si157. The energies and levels of such a charge include that rearrangement. With the passivant: In charge +6, +4, +3 and +1 the atoms ended in different forms in HSE06 and r²SCAN, so part of their difference is one of structure. With the passivant: In HSE06's charge +6, +5 and +4 the stack has rebonded well beyond the defect, and an atom over 5 Å away has moved by over 1 Å. Its energy and levels include that rearrangement. With the passivant: In HSE06 the far atoms' potential fits the model of charge +6, +5 and +4 poorly, so its correction is less sure. ", "HISS": 1.03, "r²SCAN": -0.27}]}]}